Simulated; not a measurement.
{"formula": "Cs2RbPuO5", "space_group": "Immm", "property": "magnetic ground state among collinear orders", "method": {"name": "r²SCAN+U (U = 1 eV on Pu)", "program": "dft", "known_error": "Our tests don't give its error for the magnetic order of a compound of Np or Pu, and it can choose the wrong order, or give one to a crystal that really has none."}, "notes": ["The moments are spins alone, and a site's is that within a sphere whose radius is about 0.4 of its atom's shortest bond.", "A label such as O2 counts that element's sites, in the structure's order.", "The values with spin–orbit coupling rest on a further run, with no atom moved and the spins started along c. All the others leave it out. A small change in an actinide's spin doesn't show that the coupling matters little.", "The moments on plutonium are the spins alone, without the orbital moment, which opposes the spin and is usually as large or larger. The real moments on plutonium, and their order, may be quite different, or they may vanish.", "With spin–orbit coupling a gap in r²SCAN+U is usually too narrow, so it needn't be nearer the real one than the gap without."], "caution": "Some of these results are doubtful; see the notes after them.", "structure": {"cell": {"a": 4.349, "b": 6.459, "c": 13.645}, "sites": [["Cs", "4i", 0, 0, 0.2751], ["Rb", "2b", 0, 0.5, 0.5], ["Pu", "2d", 0.5, 0, 0.5], ["O", "2c", 0.5, 0.5, 0], ["O", "8l", 0, 0.2894, 0.1007]], "relaxed_in": "r²SCAN+U (U = 1 eV on Pu)", "starting_structure": "a calculated one from the Alexandria database"}, "values": {"magnetic_order": "antiferromagnetic", "kind_of_order_is_decided_in_this_method": true, "net_moment_μB_per_formula_unit": 0.0, "site_moments_μB": {"Pu": [1.16, -1.16], "O2": [0.07, -0.07]}, "with_spin_orbit": {"sizes_of_spin_moments_μB": {"Pu": 1.08}}, "without_it_on_the_same_k_points": {"sizes_of_spin_moments_μB": {"Pu": 1.16}}, "list_of_orders": [{"order": "the ground state's order (spins opposed in all of the Pu–Pu pairs at 4.35 Å, all at 6.46 Å and half at 7.86 Å)", "energy_meV_per_magnetic_atom": -9.4}, {"order": "spins opposed in all of the Pu–Pu pairs at 4.35 Å, none at 6.46 Å and half at 7.86 Å", "energy_meV_per_magnetic_atom": -9.4}, {"order": "spins opposed in none of the Pu–Pu pairs at 4.35 Å, none at 6.46 Å and all at 7.86 Å", "energy_meV_per_magnetic_atom": 0.0}, {"order": "parallel spins", "energy_meV_per_magnetic_atom": 0}]}, "ground_state": {"method": "r²SCAN+U", "program": "dft", "energy_above_hull_meV_per_atom": 0}, "notes_on_the_results": {"notes": ["By their coarse meshes of k-points, the list's energies can be several meV off.", "Spins are opposed in all of the Pu–Pu pairs at 4.35 Å. The spins form alternating (110) layers, 3.6 Å apart. The pairs that O bridges at over 140° are Pu–O–Pu at 4.35 Å (180°), all opposed.", "This is the lowest state found from six collinear starts. The list's distances and energies, per Pu, are from rougher runs with fewer k-points, on the structure relaxed from parallel spins. With the full k-points, and relaxed only where that promised a gain, this state lies 9.4 meV per Pu below parallel spins. Relaxing this order promised next to no gain, so its structure is the one to which the parallel start relaxed. The list leaves out further states, from +0.1 up.", "The electrons with a U may settle in several states, and this is the lowest that a search found in this cell."]}}